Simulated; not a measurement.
{"formula": "HfPd6Pt", "space_group": "P4/mmm", "property": "plasma frequency and Fermi velocity", "method": {"name": "r²SCAN", "program": "The DFT code and BoltzTraP2 26.3.1", "known_error": "In our tests on 28 metals, its plasma frequencies missed the measured ones by 13% in the median and were mostly too high, most of all in the magnets Fe and FeSn, at 1.7 and 2.6 times the measured."}, "notes": ["BoltzTraP2 interpolated the bands from 1035 irreducible k-points. The sums over the Fermi surface are at 300 K, without spin–orbit coupling. The plasma frequency is Drude's, unscreened. All electrons are taken to have one mean free path λ, which isn't calculated. Correlations that make electrons heavier are left out."], "values": {"plasma_frequency_eV": 4.02, "rms_fermi_velocity_1e5_m_per_s": 3.41, "resistivity_times_mean_free_path_1e-16_ohm_m2": 12.9, "lowest_plasma_frequency_eV": 3.79, "highest_plasma_frequency_eV": 4.13, "resistivity_times_mean_free_path_along_best_axis_1e-16_ohm_m2": 12.9, "resistivity_times_mean_free_path_along_worst_axis_1e-16_ohm_m2": 12.9}, "structure": {"cell": {"a": 5.568, "c": 3.981}, "sites": [["Hf", "1a", 0, 0, 0], ["Pd", "2f", 0, 0.5, 0], ["Pd", "4k", 0.2494, 0.2494, 0.5], ["Pt", "1c", 0.5, 0.5, 0]], "relaxed_in": "r²SCAN", "starting_structure": "a calculated one from the Alexandria database"}, "ground_state": {"method": "r²SCAN", "program": "dft", "energy_above_hull_meV_per_atom": 61, "magnetic_order": "none"}, "notes_on_the_results": {"notes": ["The plasma frequency is 4.13 eV in the ab plane and 3.79 along c, with a root mean square of 4.02. On their own k-mesh, these sums have 0.82 states per eV and atom at the Fermi level."]}, "run_times": {"this_property": ["r²SCAN single point with band energies, 2 runs (8 atoms, 350 k-points): 18 s (bands at 70 k-points) and 26 s (bands at 165 k-points) on 4 vCPUs (Intel Xeon).", "r²SCAN single point with band energies, 5 runs (8 atoms, 350 k-points): from 9 s to 14 s (both of those: bands at 320 k-points) on 16 vCPUs (AMD EPYC), summing to 57 s.", "BoltzTraP2, band interpolation and Boltzmann transport, 4 runs (8 atoms, 8 bands): from 8 s (70 irreducible k-points) to 22 s (1,035 irreducible k-points) on 4 vCPUs (AMD EPYC), summing to 53 s.", "Together these used 22 vCPU-minutes."]}}